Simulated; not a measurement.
{"formula": "NaCl", "space_group": "Fm-3m", "property": "phonon spectrum", "method": {"name": "harmonic phonons by finite displacements in r²SCAN", "program": "The DFT code for the forces and phonopy 4.13 for the interpolation, with our own scripts for the force constants and sums", "known_error": "In our tests of r²SCAN on insulators without moments, the highest optical frequency at Γ, without any longitudinal shift, was typically 1.3% from the measured one (91 crystals) and the entropy at 298 K 1.2% (62), with nine in ten within about 6 and 4%, but one soft polar mode was 30% too low."}, "notes": ["The force constants are from frozen waves at 16 distinct wavevectors, on a superlattice that is at least 23 Å across.", "The LO–TO splitting is from Born charges and ε∞ found by perturbation theory with r²SCAN.", "The optical frequencies at Γ are without the shift of the longitudinal modes.", "The sums over the modes are given whether or not the crystal survives to each temperature, and leave out anharmonicity and thermal expansion.", "An instability between the calculated wavevectors could be missed, as could a weak one to a uniform strain.", "The Debye temperature is that of a Debye spectrum with the same mean frequency, and can lie far from the usual one, which rests on the sound waves.", "The dispersion's lines are in the reciprocal axes of the conventional cell, and run from Γ up to the wave that doubles the primitive cell. A point with * is interpolated, which is least sure for the lowest branches, and can make a real mode imaginary. At ζ = 0 the longitudinal modes have their shift for that direction.", "The remaining notes are on the crystal's structure and ground state.", "The gap of a halide in r²SCAN is typically 25 to 35% too narrow, by our tests."], "values": {"has_imaginary_modes": false, "highest_frequency_cm-1": 262, "optical_frequencies_at_gamma_cm-1": [174, 174, 174], "highest_longitudinal_frequency_at_gamma_cm-1": 262, "frequencies_at_zone_boundary_cm-1": {"X": [87, 87, 144, 183, 183, 194], "L": [122, 122, 142, 142, 179, 221]}, "dispersion_cm-1": {"(ζ, 0, 0)": {"ζ = 0": [0, 0, 0, 174, 174, 262], "ζ = 1/4*": [35, 35, 76, 176, 176, 249], "ζ = 1/2*": [64, 64, 138, 178, 178, 211], "ζ = 3/4*": [81, 81, 165, 180, 181, 181], "ζ = 1": [87, 87, 144, 183, 183, 194]}, "(ζ, ζ, 0)": {"ζ = 0": [0, 0, 0, 174, 174, 262], "ζ = 1/4*": [53, 68, 94, 164, 177, 249], "ζ = 1/2*": [99, 122, 142, 157, 183, 208], "ζ = 3/4*": [103, 132, 135, 169, 185, 191], "ζ = 1": [87, 87, 144, 183, 183, 194]}, "(ζ, ζ, ζ)": {"ζ = 0": [0, 0, 0, 174, 174, 262], "ζ = 1/8*": [39, 39, 58, 172, 172, 259], "ζ = 1/4*": [75, 75, 112, 165, 165, 250], "ζ = 3/8*": [105, 105, 153, 153, 156, 234], "ζ = 1/2": [122, 122, 142, 142, 179, 221]}}, "density_of_states": {"bin_width_cm-1": 20, "percent_of_modes": [0, 0, 1, 4, 9, 13, 12, 15, 21, 16, 4, 3, 2, 0]}, "mean_frequency_cm-1": 149, "mean_frequency_by_element_cm-1": {"Na": 158, "Cl": 140}, "debye_temperature_of_the_mean_frequency_K": 286, "widest_gap_cm-1": 0, "zero_point_energy_meV_per_atom": 27.7, "vibrational_free_energy_meV_per_atom": {"50 K": 27, "100 K": 23, "200 K": 4, "298 K": -28, "600 K": -167, "1000 K": -411}, "vibrational_entropy_J_per_K_mol_atoms": {"50 K": 3.1, "100 K": 11.7, "200 K": 25.7, "298 K": 35.0, "600 K": 52.1, "1000 K": 64.7}, "isochoric_heat_capacity_J_per_K_mol_atoms": {"50 K": 7.5, "100 K": 17.1, "200 K": 22.6, "298 K": 23.8, "600 K": 24.7, "1000 K": 24.8}, "isochoric_specific_heat_at_298_K_J_per_g_K": 0.815, "mean_on_site_force_constant_N_per_m": {"Na": 36, "Cl": 45}, "rms_displacement_along_one_axis_at_298_K_Å": {"Na": 0.14, "Cl": 0.128}, "rms_displacement_along_one_axis_at_0_K_Å": {"Na": 0.072, "Cl": 0.062}}, "measured": ["The measured heat capacity is 25.27 J/(K·mol of atoms), at 300 K (quoted by Nath et al., arXiv:1603.06924, 2016).", "The measured standard entropy is 36.05 J/(K·mol of atoms), at 298 K (quoted by the CRC Handbook of Chemistry and Physics, 2000).", "The measured highest infrared-active phonon that isn't an LO mode is 164 cm⁻¹, by far-infrared transmission, on a film (Fuller, thesis, 1965).", "A measured heat capacity is at constant pressure, and so tends to lie above one at constant volume. It also includes any share of the spins and of the conduction electrons.", "A measured entropy includes any share of the spins and of the conduction electrons, and what expansion adds, which a value at a fixed volume leaves out.", "A measured frequency includes anharmonicity, which a harmonic one leaves out, and a mode that the measurement doesn't see can lie higher.", "Measured: Debye temperature 320 K (calorimetric, limit T to 0 K).", "Measured: Debye temperature 321 K (0 K).", "Measured: Debye temperature 320 K (near absolute zero).", "Measured: heat capacity 50.51 J/(mol K), or 25.25 J/(K·mol of atoms) (298 K).", "Measured: heat capacity 50.5 J/(mol K) (298.15 K, evaluated compilation).", "Measured: heat capacity 51.4 J/(mol K) (rock salt, 291 K).", "Measured: standard entropy 72.13 J/(mol K) (halite, 298 K).", "Measured: standard entropy 72.13 J/(mol K), or 36.06 J/(K·mol of atoms) (298.15 K).", "Measured: zone-centre LO phonon 264 cm⁻¹ (rock-salt, single crystal, from assignment of second-order Raman spectra).", "Measured: zone-centre LO phonon 264 cm⁻¹ (cubic)."], "structure": {"cell": {"a": 5.606}, "sites": [["Na", "4a", 0, 0, 0], ["Cl", "4b", 0.5, 0.5, 0.5]], "relaxed_in": "r²SCAN", "starting_structure": "a measured one from the Crystallography Open Database"}, "ground_state": {"method": "r²SCAN", "program": "dft", "energy_above_hull_meV_per_atom": 0, "magnetic_order": "none"}, "notes_on_the_results": {"notes": ["The zone's boundary is listed only where a wave doubles the cell. The softest mode there has 55% of its kinetic energy on Cl and 45% on Na, and moves the atoms mostly across the wavevector. Na moves furthest.", "The spectrum has no gap wider than 6 cm⁻¹."]}, "run_times": {"this_property": ["r²SCAN single point, 28 runs: from 1 s (2 atoms, 6×6×6 k-mesh) to 24 s (12 atoms, 36 k-points) on 4 vCPUs, summing to 5.1 min.", "r²SCAN DFPT permittivity and Born charges with their ground state (2 atoms, 6×6×6 k-mesh): 7 s on 4 vCPUs (Intel Xeon).", "phonopy, phonon spectrum and thermal properties from given force constants (2 atoms): 5 s on 4 vCPUs (AMD EPYC).", "phonopy, phonon density of states from given force constants (2 atoms): 4 s on 4 vCPUs (AMD EPYC).", "phonopy, phonon dispersion from given force constants (2 atoms): 5 s on 4 vCPUs (AMD EPYC).", "Together these used 22 vCPU-minutes."]}}